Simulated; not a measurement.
{"formula": "C10H16Ag2I4N4", "space_group": "P-1", "property": "relaxed structure and formation energy", "method": {"name": "r²SCAN+rVV10", "program": "dft", "known_error": "On molecular and organic crystals with hydrogen in our tests, none with a Hubbard U, it put 14 formation energies 0.1 eV per atom below their measured enthalpies, and made volumes 5% too small, on average. Its competing phases and elements may have used any of our builds. Put on one zero, their energies agreed within 0.13 meV per atom in nine of ten, but about one magnetic run in fifty ended in another state."}, "notes": ["The values with spin–orbit coupling rest on a further run, with no atom moved. All the others leave it out.", "The hull is built from a list of measured and predicted phases of these elements, in the same method. Most of those were relaxed by a learned potential and then loosely by DFT, which in a few left the potential's cell as it was.", "In our tests the cohesive energies of 22 transition metals missed by 0.4 eV per atom on average, and a compound carries its elements' errors in proportion.", "The formation energy leaves out zero-point energy, which matters with so much hydrogen.", "An organic compound can lie far above the hull and still keep, since its bonds change only over high barriers.", "The groups are judged by their atoms' distances, and leave out bonds to metals.", "A label such as C1 counts that element's sites, in the structure's order.", "The formation energy is relative to fcc Ag, graphite, N₂ molecules, H₂ molecules and solid I₂.", "Our list of phases has no other structure of this formula, so none was compared.", "r²SCAN+rVV10 puts Cu's and Ag's filled d levels too high, so such a compound's gap is typically 0.6 to 1.1 eV too narrow, and can close.", "With spin–orbit coupling a gap in r²SCAN+rVV10 is usually too narrow, so it needn't be nearer the real one than the gap without."], "values": {"formation_energy_eV_per_atom": -0.14, "energy_above_hull_meV_per_atom": 193, "cohesive_energy_eV_per_atom": 4.19, "band_gap_eV": 2.97, "gap_is_direct": false, "least_direct_gap_eV": 3.08, "density_g_per_cm3": 3.2, "volume_Å3_per_atom": 13.2, "magnetic_order": "none", "formation_energy_with_spin_orbit_eV_per_atom": -0.137, "band_gap_with_spin_orbit_eV": 2.8, "least_direct_gap_with_spin_orbit_eV": 3.0, "covalent_groups_of_non_metals_per_formula_unit": {"C10H16N4": 1}, "dimensions_of_bonding": 1, "is_polar": false, "nearest_neighbours_Å": {"C–H": 1.08, "C–N": 1.33, "H–I": 2.73, "Ag–I": 2.86}, "neighbours": {"Ag": "4 I (1 at 2.86, 1 at 2.87 and 2 at 2.89 Å) and 1 Ag at 2.93 Å [AgI₄, with angles of 89 to 122°]", "C1": "3 H at 1.09 Å and 1 N at 1.46 Å", "C2 and C3": "1 H at 1.08 Å, 1 C at 1.36 Å and 1 N at 1.37 to 1.38 Å (C–C–N 107°)", "C4": "1 H at 1.08 Å and 2 N at 1.33 and 1.34 Å (N–C–N 108°)", "C5": "2 H at 1.09 Å (109° apart), 1 N at 1.46 Å and 1 C at 1.53 Å (N–C–C 110°)", "N1 and N2": "3 C at 1.33 to 1.46 Å", "H1, H2, H3, H4, H5, H6, H7 and H8": "1 C at 1.08 to 1.09 Å", "I1": "2 Ag at 2.86 and 2.87 Å (62° apart)", "I2": "1 H at 2.73 Å (bonded to another atom) and 2 Ag at 2.89 Å (Ag–I–Ag 91°)"}, "lowest_mixture_of_other_formulas": [{"formula": "NH4I", "space_group": "P4/nmm", "share_of_atoms": 0.667, "formation_energy_eV_per_atom": -0.499, "structure_is_from": "the Materials Project"}, {"formula": "C", "share_of_atoms": 0.278}, {"formula": "Ag", "share_of_atoms": 0.056}], "energy_above_that_mixture_meV_per_atom": 193}, "measured": ["Measured at an unlisted temperature: a = 7.061 Å, b = 7.702 Å, c = 9.321 Å, α = 87.06°, β = 85.93° and γ = 69.44° (Zhang et al., Inorganica Chimica Acta, 2015; COD 1518332). The relaxed volume is 0.4% larger. In the measured cell, the relaxed fractional coordinates put every atom but H within 0.19 Å of its measured place, and every H within 0.79 Å. A measured place of H is often rough, above all where it was found with X-rays, which hardly see H and put it too near the atom that it is bonded to. One Ag atom's nearest Ag in the measured crystal lies at 3.11 Å, and in the relaxed one those two lie 2.93 Å apart. One Ag atom's 4 nearest I in the measured crystal lie at a mean of 2.79 Å, and in the relaxed one the same atoms lie at a mean of 2.88 Å. Either the calculation or the measurement may be at fault, since published coordinates are often much less sure than the cell.", "Measured: volume 13.15 Å³/atom (293 K, diffraction)."], "structure": {"cell": {"a": 7.045, "b": 7.392, "c": 9.676, "alpha": 87.63, "beta": 86.63, "gamma": 70.91}, "sites": [["Ag", "2i", 0.2048, 0.0095, 0.4969], ["C", "2i", 0.1707, 0.5677, 0.3369], ["C", "2i", 0.2106, 0.5375, 0.0791], ["C", "2i", 0.3142, 0.3983, 0.9898], ["C", "2i", 0.3957, 0.2936, 0.2028], ["C", "2i", 0.4386, 0.9356, 0.9837], ["N", "2i", 0.2643, 0.4699, 0.2104], ["N", "2i", 0.4292, 0.2472, 0.0691], ["H", "2i", 0.0431, 0.5206, 0.3697], ["H", "2i", 0.105, 0.6781, 0.0606], ["H", "2i", 0.1188, 0.721, 0.3141], ["H", "2i", 0.2796, 0.5342, 0.4168], ["H", "2i", 0.3189, 0.3937, 0.8783], ["H", "2i", 0.3316, 0.0021, 0.9046], ["H", "2i", 0.3574, 0.9076, 0.0774], ["H", "2i", 0.4632, 0.203, 0.2892], ["I", "2i", 0.0465, 0.8424, 0.7307], ["I", "2i", 0.4166, 0.2292, 0.6251]], "relaxed_in": "r²SCAN+rVV10", "before_relaxation": {"source": "a measured one from the Crystallography Open Database", "space_group": "P-1", "cell": {"a": 7.061, "b": 7.702, "c": 9.321, "alpha": 87.06, "beta": 85.93, "gamma": 69.44}, "sites": [["Ag", "2i", 0.218, 0.0057, 0.4971], ["C", "2i", 0.195, 0.567, 0.341], ["C", "2i", 0.22, 0.531, 0.073], ["C", "2i", 0.318, 0.387, 0.981], ["C", "2i", 0.399, 0.291, 0.2029], ["C", "2i", 0.435, 0.941, 0.989], ["N", "2i", 0.273, 0.466, 0.21], ["N", "2i", 0.431, 0.242, 0.0652], ["H", "2i", 0.0502, 0.6014, 0.35], ["H", "2i", 0.135, 0.649, 0.0463], ["H", "2i", 0.2302, 0.6768, 0.3383], ["H", "2i", 0.2529, 0.4897, 0.4224], ["H", "2i", 0.3087, 0.3889, 0.8821], ["H", "2i", 0.3343, 0.0025, 0.9203], ["H", "2i", 0.3661, 0.9241, 0.0794], ["H", "2i", 0.4556, 0.215, 0.281], ["I", "2i", 0.0474, 0.8385, 0.724], ["I", "2i", 0.4105, 0.2084, 0.6224]]}}, "notes_on_the_results": {"notes": ["DFT reaches this structure both by itself and after a learned potential has taken the relaxation's first steps. No distortion of lower symmetry was looked for, except any that an order of spins or orbitals brings, so the crystal may be unstable against one.", "Through its 4 I, Ag shares edges with 2 Ag. That count leaves out C and N.", "The strongest bonds, judged by their lengths, form chains and separate C₁₀H₁₆N₄ groups, and the shortest contact between those is H–H at 2.59 Å. That joins two of one kind of part, and not parts of different kinds. Between atoms other than H it is C–C at 3.44 Å.", "No moments survive from a start with parallel spins.", "The band gap is indirect, from Γ to the zone-boundary point k = (0.5, 0.5, 0.5). The least direct gap lies at the zone-boundary point k = (0.5, 0.5, 0.5). Here k is in the reciprocal axes of the conventional cell."]}, "run_times": {"relaxation_and_ground_state": ["The learned potential PET-MAD, first guess at the structure, which DFT may not use (36 atoms): 17 s on 4 vCPUs (Intel Xeon).", "r²SCAN+rVV10 single point, 3 runs (36 atoms): from 9 s (12 k-points) to 17 s (24 k-points, spin-polarised) on 16 vCPUs (AMD EPYC), summing to 42 s.", "r²SCAN+rVV10 relaxation, 3 runs (36 atoms): from 24 s (90 k-points, 2 steps) to 35 s (24 k-points, 11 steps) on 16 vCPUs (AMD EPYC), summing to 85 s.", "r²SCAN+rVV10 single point with band energies, 3 runs (36 atoms, 24 k-points): from 8 s (bands at 15 k-points) to 26 s (bands at 110 k-points) on 16 vCPUs (AMD EPYC), summing to 50 s.", "r²SCAN+rVV10+SOC single point with band energies, 2 runs (36 atoms, 12 k-points): 20 s (bands at 13 k-points) and 30 s (with a search for the band edges over many further k-points) on 16 vCPUs (AMD EPYC).", "Together these used 62 vCPU-minutes."]}}